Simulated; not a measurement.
{"subject": "Segregation of Al in place of Ni to the Σ5 (210)[001] symmetric tilt boundary of NiAl (CsCl type)", "series": ["Guests in place of Ni at the Σ5 (210)[001] symmetric tilt boundary of NiAl (CsCl type), in which the guest changes", "Al in place of Ni at the grain boundaries of NiAl (CsCl type), in which the boundary changes"], "method": "Plane-wave PAW r²SCAN, at a cutoff of 480 eV, with no spin–orbit coupling, zero-point energy or entropy. The periodic cell has 176 sites and one guest for every 0.73 nm² of the boundary, 8.6 Å from its images. Its size is fixed, and its second boundary, whose atoms are held, is 14.4 Å away. The learned potential PET-MAD proposed forms at the boundary from 39 starts. r²SCAN relaxed 5 of those forms, mostly the likeliest to be lowest. The perfect crystal, in a cell of 128 sites, was searched likewise. A guest beside a vacancy wasn't tried, and a large one may lie lower there. Relaxations ran to 0.015 eV/Å, looser than the program's default, on 5 k-points with a Gaussian smearing of 0.25 eV. Each energy is a single point on 27 k-points, at a smearing of 0.15 eV, with a search for lower electronic states, extrapolated to no smearing. In those the program solves a few k-points and interpolates to the rest, which isn't its default, and the search's trials take a coarser mesh. The other cells' meshes are about as dense. The other methods are such single points on r²SCAN's lowest structures, scaled to their own volume of NiAl: PBEsol (360 eV, lengths × 0.9993) and RPBE (360 eV, lengths × 1.0186). Neighbours are an element's atoms up to 1.25 times as far as its nearest. A Bader charge is left out where the program warned that the basins are ill-defined. A segregation energy is a form's energy less that of the guest's lowest form in the perfect crystal, so a negative one means that the boundary binds it. Whether the guest would dissolve or precipitate isn't tested.", "known_errors": "In our tests on 6 cases in conducting compounds, twice the area moved the lowest segregation energy by 0.03 eV on average (3% of the mean size, and at most 0.05 eV), and the change in the work of separation by 0.02 eV on average (2% of the mean size, and at most 0.03 eV). Harder searches on other potentials found a form over 0.05 eV lower, in the bulk or at the boundary, in 1 of 20 random cases, and on the faces in 1 of 20. The wider cells were of NiAl, RuAl and TiN, the searches were in those, ZrN and TaN, and neither had a silicide or an antisite.", "lab_check": "Too few measurements could be compared to pass or fail our segregation energies in conducting compounds. Against the only one, a loosely measured free energy in NiAl, r²SCAN bound the guest too strongly, by 438% of the measured size.", "clean_boundary": {"method": "r²SCAN", "crystal": "CsCl type", "sigma": 5, "disorientation_deg": 36.87, "energy_J_m2": 1.189, "excess_volume_A": 0.34, "work_of_separation_J_m2": 3.28, "roomiest_hole_radius_A": 1.98, "roomiest_hole_radius_in_the_bulk_A": 1.6, "repeat_in_coincidence_cells": 1, "found_by": "A search of 932 trials on interatomic potentials, ranked by the learned PET-MAD, varied the grains' slide, the boundary's number of atoms and its repeat, at the crystal's composition. r²SCAN relaxed the lowest candidates, and this is the lowest of those that ended soundly, or the simplest that ties with it."}, "in_the_perfect_crystal": [{"form": "in place of Ni", "r²SCAN": {"site_without_the_guest": {"neighbours": "8 Al at a mean 2.48 Å and 6 Ni at a mean 2.86 Å", "Voronoi_volume_A3": 11.7}, "guest_to_neighbours_A": {"Al": [2.6, 2.6, 2.6, 2.6, 2.6, 2.6, 2.6, 2.6], "Ni": [2.8, 2.8, 2.8, 2.8, 2.8, 2.8]}, "guest_Voronoi_volume_A3": 12.7, "largest_move_of_the_host_A": 0.12, "guest_Bader_charge_e": 0.04}}], "at_the_boundary": [{"form": "in place of Ni, 0.3 Å from the plane", "such_places_per_nm2": 5.45, "r²SCAN": {"site_without_the_guest": {"neighbours": "6 Al at a mean 2.48 Å and 6 Ni at a mean 2.72 Å", "Voronoi_volume_A3": 12.1}, "guest_to_neighbours_A": {"Ni": [2.37, 2.37, 2.73, 2.75, 2.76, 2.76], "Al": [2.58, 2.58, 2.6, 2.71, 2.71, 2.81]}, "guest_Voronoi_volume_A3": 13.2, "largest_move_of_the_host_A": 0.22, "segregation_energy_eV": -1.1}}, {"form": "in place of Ni, 1.6 Å from the plane (the tightest site)", "such_places_per_nm2": 5.45, "r²SCAN": {"site_without_the_guest": {"neighbours": "6 Al at a mean 2.41 Å and 6 Ni at a mean 2.69 Å", "Voronoi_volume_A3": 11.3}, "guest_to_neighbours_A": {"Ni": [2.35, 2.35, 2.65, 2.73, 2.82, 2.82], "Al": [2.59, 2.59, 2.59, 2.59, 2.6, 2.6]}, "guest_Voronoi_volume_A3": 12.4, "largest_move_of_the_host_A": 0.18, "guest_Bader_charge_e": 1.27, "segregation_energy_eV": -0.86}}, {"form": "in place of Ni, 2.7 Å from the plane", "such_places_per_nm2": 5.45, "r²SCAN": {"site_without_the_guest": {"neighbours": "8 Al at a mean 2.51 Å and 6 Ni at a mean 2.82 Å", "Voronoi_volume_A3": 11.9}, "guest_to_neighbours_A": {"Ni": [2.47, 2.6, 2.76, 2.76, 2.94], "Al": [2.63, 2.63, 2.63, 2.63, 2.68, 2.68, 2.7, 2.7]}, "guest_Voronoi_volume_A3": 13.0, "largest_move_of_the_host_A": 0.29, "guest_Bader_charge_e": 0.98, "segregation_energy_eV": -0.46}}, {"form": "in place of Ni, 2.6 Å from the plane (the roomiest site)", "such_places_per_nm2": 5.45, "r²SCAN": {"site_without_the_guest": {"neighbours": "8 Al at a mean 2.50 Å and 5 Ni at a mean 2.84 Å", "Voronoi_volume_A3": 12.1}, "guest_to_neighbours_A": {"Ni": [2.58, 2.72, 2.78, 2.79, 2.95], "Al": [2.63, 2.63, 2.63, 2.63, 2.64, 2.64, 2.64, 2.64]}, "guest_Voronoi_volume_A3": 13.3, "largest_move_of_the_host_A": 0.18, "guest_Bader_charge_e": 0.36, "segregation_energy_eV": -0.15}}, {"form": "in place of Ni, 1.6 Å from the plane", "such_places_per_nm2": 5.45, "r²SCAN": {"site_without_the_guest": {"neighbours": "7 Al at a mean 2.44 Å and 5 Ni at a mean 2.84 Å", "Voronoi_volume_A3": 12.1}, "guest_to_neighbours_A": {"Al": [2.5, 2.58, 2.58, 2.61, 2.61, 2.66, 2.66], "Ni": [2.68, 2.78, 2.79, 2.8, 2.81]}, "guest_Voronoi_volume_A3": 13.6, "largest_move_of_the_host_A": 0.23, "segregation_energy_eV": -0.08}}], "lowest_form": {"segregation_energy_eV": {"r²SCAN": -1.1, "PBEsol": -1.07, "RPBE": -1.0}, "agreement": "The methods agree on the sign. In r²SCAN, PBEsol and RPBE the boundary binds the guest. They span 0.10 eV, or 9% of the largest."}, "cohesion": {"method": "The cell is parted at the weakest cut that was found for the clean boundary (others may be as weak) by 13 Å of vacuum, with a dipole correction, and relaxed. The change in the work of separation is the guest's energy on the faces less that in its lowest form at the boundary (Rice and Wang's measure), so a positive one strengthens it and a negative one embrittles it. This is ideal brittle parting, with no plasticity, and it matters only as far as the guest gathers there. r²SCAN relaxed 2 of the potential's forms on the faces.", "lab_check": "Too few measurements could be compared to pass or fail our changes to cohesion in conducting compounds. r²SCAN had the right sign for 0 of 2 guests that mechanical tests find to strengthen NiAl's boundaries, or for 2 of 2 with the guest left where the cut finds it. No other compound was checked.", "doubts": ["Some of these results are doubtful; see the notes after them."], "with_the_guest_in_its_lowest_form_on_or_just_under_either_face": {"form": "in place of Ni, 0.4 Å beyond the outermost plane of a face that ends in Al and Ni", "r²SCAN": {"site_without_the_guest": {"neighbours": "4 Al at a mean 2.39 Å and 4 Ni at a mean 2.82 Å"}, "guest_off_that_site_A": 0.45, "guest_to_neighbours_A": {"Al": [2.66, 2.66, 2.78, 2.79], "Ni": [2.69, 2.7, 2.71, 3.17]}, "largest_move_of_the_host_A": 0.21, "guest_Bader_charge_e": 0.57, "change_in_work_function_eV": -0.06, "segregation_energy_eV": -2.16}, "change_in_work_of_separation_eV_per_guest": {"r²SCAN": -1.06, "PBEsol": -1.12, "RPBE": -0.84}, "at_this_coverage": {"r²SCAN": {"J_m2": -0.23, "percent_of_the_clean_work": -7.1}}, "agreement": "The methods agree on the sign. In r²SCAN, PBEsol and RPBE it lowers the work of separation of the boundary. They span 0.28 eV, or 25% of the largest."}, "with_the_guest_left_where_that_cut_finds_it": "the same form", "notes_on_the_results": {"doubts": ["In r²SCAN, on the faces, the cell without the guest is magnetic, which may be an artefact."]}}, "structure": {"about": "The lowest form at the boundary, relaxed in r²SCAN, in Å, from the guest outwards. The boundary is normal to z.", "cell": [[5.728, 6.404, 0.0], [-5.728, 6.404, 0.0], [0.0, 0.0, 28.848]], "atoms": "Al 0.00 0.00 0.00; Ni -1.36 0.37 1.91; Ni 1.37 0.37 1.90; Al -1.49 0.56 -2.03; Al 1.49 0.56 -2.03; Al 0.00 2.34 1.12; Al 1.48 -2.22 -0.49; Al -1.48 -2.22 -0.49; Ni 0.00 2.40 -1.31; Ni 0.00 -1.38 -2.37; Ni -2.75 -0.20 -0.11; Ni 2.75 -0.20 -0.11; Al 0.00 -1.64 2.28; Al -2.82 2.13 1.02; Al 2.83 2.13 1.02; Al 0.00 1.03 3.71; Al -2.84 -1.58 2.16; Al 2.84 -1.58 2.16; Ni 2.83 2.44 -1.36; Ni -2.83 2.44 -1.36; Ni 0.00 1.21 -3.86; Ni -2.86 -1.42 -2.48; Ni 2.86 -1.42 -2.48; Ni 0.00 -3.97 -1.34; Al 0.00 -4.28 1.04; Ni -1.45 2.95 2.95; Ni 1.46 2.95 2.95; Ni -1.43 -0.97 4.22; Ni 1.44 -0.97 4.22; Al -1.43 4.32 -0.49; Al 1.43 4.32 -0.49; Ni -4.23 0.36 1.86; Ni 4.24 0.36 1.86; Al -1.42 3.12 -3.20; Al 1.42 3.12 -3.20; Al -4.28 0.53 -1.86; Al 4.29 0.53 -1.86; Al -1.42 -0.74 -4.44; Al 1.43 -0.74 -4.44; Al -2.86 1.00 3.68; Al 2.86 1.00 3.68; Ni -1.45 -3.50 2.92; Ni 1.45 -3.50 2.92; Al -1.42 -3.28 -3.19; Al 1.42 -3.28 -3.19; Ni -2.90 1.21 -3.85; Ni 2.90 1.21 -3.85; Al 0.00 4.87 2.19; Ni 0.00 5.01 -2.47; Al 0.00 -2.86 4.86; Ni 0.00 -2.65 -5.11; Ni -1.44 1.67 5.56; Ni 1.44 1.67 5.56; Al 0.00 3.57 4.87; Ni -4.28 -0.97 4.20; Ni 4.28 -0.97 4.20; Al 0.00 -0.28 6.16; Al -1.44 1.84 -5.76; Al -4.29 -0.73 -4.43; Al 1.44 1.84 -5.76; Al 4.30 -0.73 -4.43; Ni 0.00 6.23 -0.07; Al -2.85 -2.85 4.87; Al 2.85 -2.85 4.87; Ni 0.00 3.77 -5.08; Ni 0.00 -0.08 -6.36; Ni -2.85 -2.63 -5.07; Ni 2.85 -2.63 -5.07; Ni 0.00 -5.22 -3.80; Al 0.00 -5.42 3.64; Al -2.86 -0.28 6.16; Al 2.87 -0.28 6.16; Ni -2.87 -0.09 -6.36; Ni 2.87 -0.09 -6.36; Ni -1.42 -2.19 6.77; Ni 1.43 -2.19 6.77; Al -1.43 -2.01 -7.00; Al 1.44 -2.01 -7.00; Ni -1.42 -4.76 5.54; Ni 1.42 -4.76 5.54; Al -1.42 -4.57 -5.76; Al 1.42 -4.57 -5.76; Al 0.00 2.28 7.46; Ni 0.00 2.46 -7.69; Ni -1.43 4.21 6.77; Ni 1.44 4.21 6.77; Ni -1.43 0.34 8.09; Ni 1.44 0.34 8.09; Al -2.87 2.28 7.45; Al 2.88 2.28 7.45; Al -1.43 4.38 -7.00; Al 1.44 4.38 -7.00; Al -1.43 0.56 -8.30; Al 1.44 0.56 -8.30; Al 0.00 -4.13 7.45; Ni -2.86 2.46 -7.69; Ni 2.87 2.46 -7.69; Ni 0.00 -3.94 -7.69; Al 0.00 6.11 6.15; Al 0.00 -1.58 8.72; Ni 0.00 6.31 -6.36; Ni 0.00 -1.38 -8.90; Ni -4.30 0.34 8.09; Ni 4.30 0.34 8.09; Al -2.86 -1.58 8.71; Al 2.87 -1.58 8.71; Al -4.29 0.55 -8.30; Al 4.30 0.55 -8.30; Ni -2.86 -1.38 -8.90; Ni 2.87 -1.38 -8.90; Ni -1.43 2.88 9.37; Ni 1.44 2.89 9.37; Al 0.00 4.82 8.71; Al 0.00 0.98 10.02; Ni -1.42 -3.52 9.37; Ni 1.43 -3.52 9.37; Al -1.43 3.13 -9.59; Al 1.44 3.13 -9.59; Ni 0.00 5.02 -8.90; Al -1.43 -3.27 -9.59; Al 1.44 -3.27 -9.59; Ni 0.00 1.25 -10.24; Al -2.86 0.98 10.01; Al 2.87 0.98 10.01; Ni -2.86 1.25 -10.24; Ni 2.87 1.25 -10.24; Ni -1.43 -0.93 10.65; Ni 1.44 -0.93 10.65; Al -1.43 -0.72 -10.77; Al 1.44 -0.72 -10.77; Al 0.00 -5.42 10.01; Ni 0.00 -5.15 -10.23; Ni -4.29 -0.93 10.65; Ni 4.30 -0.93 10.65; Al 0.00 -2.86 11.25; Al -4.29 -0.72 -10.77; Al 4.30 -0.72 -10.77; Al 0.01 3.54 11.24; Ni 0.01 -2.64 -11.52; Al -2.86 -2.86 11.24; Al 2.87 -2.86 11.24; Ni 0.01 3.76 -11.52; Ni -1.43 1.65 11.95; Ni 1.44 1.65 11.95; Ni -2.86 -2.64 -11.52; Ni 2.87 -2.64 -11.52; Al -1.43 1.87 -12.27; Al 1.44 1.87 -12.27; Ni 0.01 -0.08 -12.55; Al 0.01 -0.29 12.58; Ni -2.86 -0.08 -12.55; Ni 2.87 -0.08 -12.55; Al -2.86 -0.29 12.58; Al 2.87 -0.29 12.58; Ni -1.43 -4.75 11.95; Ni 1.44 -4.75 11.95; Al -1.43 -4.54 -12.27; Al 1.44 -4.54 -12.27; Ni -1.43 -2.21 13.08; Ni 1.44 -2.21 13.08; Al -1.43 -1.86 -13.41; Al 1.44 -1.86 -13.41; Ni -1.43 4.19 13.08; Ni 1.44 4.19 13.08; Al 0.01 6.11 12.58; Ni 0.01 6.32 -12.55; Al 0.01 2.37 13.94; Al -1.43 4.54 -13.41; Al 1.44 4.54 -13.41; Ni -1.43 0.46 14.35; Ni 1.44 0.46 14.35; Al -2.86 2.37 13.94; Al 2.87 2.37 13.94; Al 0.01 -4.03 13.94; Ni -4.29 0.46 14.35; Ni 4.30 0.46 14.35"}, "run_times": ["relaxations with the learned potential PET-MAD, which propose the guest's sites, 3 runs (128 to 176 atoms): 72 to 240 s each on 16 vCPUs (AMD EPYC, Intel Xeon).", "r²SCAN relaxation, 9 runs (128 to 176 atoms): 86 to 295 s each on 8 vCPUs (AMD EPYC, Intel Xeon).", "r²SCAN single point, with a search for lower electronic states, in the DFT code, 6 runs (128 to 176 atoms): 30 to 138 s each on one H200.", "PBEsol stresses of the perfect crystal, for its lattice, in the DFT code (2 atoms): 5 s on 16 vCPUs (AMD EPYC).", "PBEsol single point, with a search for lower electronic states, in the DFT code, 4 runs (128 to 176 atoms): 20 to 28 s each on one H200.", "PBEsol single point, with a search for lower electronic states, in the DFT code (128 atoms): 56 s on 16 vCPUs (AMD EPYC).", "RPBE stresses of the perfect crystal, for its lattice, in the DFT code (2 atoms): 7 s on 16 vCPUs (AMD EPYC).", "RPBE single point, with a search for lower electronic states, in the DFT code, 5 runs (128 to 176 atoms): 18 to 34 s each on one H200.", "RPBE single point, with a search for lower electronic states, in the DFT code (128 atoms): 88 s on 16 vCPUs (AMD EPYC).", "r²SCAN single point, with a search for lower electronic states, in the DFT code, 4 runs (176 atoms): 771 to 1,026 s each on 16 vCPUs (AMD EPYC).", "r²SCAN relaxation (176 atoms): 12 s on one H100.", "r²SCAN relaxation, 2 runs (176 atoms): 251 to 293 s each on 16 vCPUs (AMD EPYC).", "r²SCAN relaxation (176 atoms): 14 s on one H200.", "PBEsol single point, with a search for lower electronic states, in the DFT code (176 atoms): 36 s on one H100."]}